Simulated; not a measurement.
{"formula": "Ga4AsP3", "space_group": "P-43m", "property": "point defect", "of": {"defect": "interstitial H"}, "method": {"name": "DD-RSH-CAM supercell at one k-point, with the atoms held where r²SCAN left them after a search in PBEsol, and corrected for its size", "program": "VASP 6.6.1, with our DFT code for the band gap and the permittivities, and pydefect 0.10.1 for the correction", "known_error": "Hydrogen's levels were 0.13 eV from measured ones on average in eight semiconductors."}, "notes": ["Charges from +1 to −1 were calculated, in a supercell of 48 atoms whose images lie 9.5 Å apart. There, at one mean-value k-point, away from Γ, VASP relaxed twelve defect structures with PBEsol, and then, with r²SCAN, the best at each charge that the defect held. A relaxation stops, often at its first step in the second functional, once it is predicted to gain under 4 meV more in the first or 8 meV in the second, and that gain is counted. One that runs out of steps may have up to 50 meV left. The size correction (after Kumagai and Oba) uses a static permittivity of 11.8.", "Only its likeliest places were calculated, so a lower one may have been missed. Only the nearest neighbours are listed, so longer bonds may be left out.", "The remaining notes are on the crystal's structure and ground state.", "The gap in r²SCAN is typically 20 to 30% too narrow, by our tests."], "structure": {"cell": {"a": 5.505}, "sites": [["Ga", "4e", 0.2542, 0.2542, 0.2542], ["As", "1a", 0, 0, 0], ["P", "3c", 0, 0.5, 0.5]], "relaxed_in": "r²SCAN", "starting_structure": "an ordered model of a disordered alloy, made by putting other elements into a structure from the Materials Project or the Crystallography Open Database and relaxing it with the learned potential PET-OMat"}, "values": {"host_band_gap_eV": 1.96, "stable_charges": [1, -1], "transition_levels": [{"charges": "+1/-1", "above_valence_band_eV": 1.2, "below_conduction_band_eV": 0.76}]}, "ground_state": {"method": "r²SCAN", "program": "our DFT code", "energy_above_hull_meV_per_atom": 6, "magnetic_order": "none"}, "notes_on_the_results": {"notes": ["VASP then ran DD-RSH-CAM on three of the defect's structures and on the perfect cell, with the atoms held. Those are the states that were stable in r²SCAN or might become so, and the hybrid hasn't tested any other charge. The valence-band top is the perfect cell's highest level, moved by r²SCAN's step from its k-point to the true top, and the gap of 2.0 eV is DD-RSH-CAM's by our DFT code. DD-RSH-CAM's share of exact exchange falls from 100% at short range to 10% at long range, which is the inverse of the crystal's electronic permittivity, and is half way between at 0.4 Å.", "As the Fermi level rises through the gap, the defect's charge goes from +1 to −1. (+1/−1) lies 1.20 eV above the valence-band top and 0.76 eV below the conduction-band bottom. It takes more than one electron at once (negative U), and there the charge 0 lies 0.63 eV higher.", "Counting from the valence-band top, the study from r²SCAN's energies, in HSE06's gap of 1.9 eV, has (+1/−1) at 1.11 eV. That puts (+1/−1) 0.83 eV below HSE06's conduction-band bottom.", "At a charge of +1, it has 1 P at 1.42 Å. At a charge of −1, it has 1 Ga at 1.74 Å."]}, "run_times": {"this_property": ["Our DFT code, r²SCAN DFPT permittivity and Born charges with their ground state (8 atoms, 5×5×5 k-mesh, 7×7×7 k-mesh for the density and further k-points of its own for the field's response): 62 s on 4 vCPUs (AMD EPYC).", "Our DFT code, RPA@r²SCAN dielectric matrix at one q-point with its ground state (8 atoms, 4 k-points, 696 empty bands, 150 eV screening cutoff): 9 s on 16 vCPUs (AMD EPYC).", "Our DFT code, DD-RSH-CAM single point (8 atoms, 54 k-points): 15 s on 16 vCPUs (AMD EPYC).", "Our DFT code, DD-RSH-CAM's screened stand-in single point with band energies (8 atoms, 54 k-points, bands at 1 k-point): 26 s on 16 vCPUs (AMD EPYC).", "Our DFT code, r²SCAN single point (8 atoms, 54 k-points): 8 s on 4 vCPUs (AMD EPYC).", "Our DFT code, HSE06 single point with band energies (8 atoms, 54 k-points, bands at 1 k-point): 14 s on 16 vCPUs (AMD EPYC).", "Our DFT code, r²SCAN single point with band energies (8 atoms, 108 k-points, bands at 4 k-points): 9 s on 4 vCPUs (AMD EPYC).", "Our DFT code, r²SCAN DFPT Γ-point phonons, permittivity and Born charges with their ground state (8 atoms, 5×5×5 k-mesh, 7×7×7 k-mesh for the density and further k-points of its own for the field's response): 32 s on 16 vCPUs (AMD EPYC).", "pydefect, finite-size charge corrections, 14 runs: 2 s each on 4 vCPUs (AMD EPYC), summing to 28 s.", "Its runs, timed or not, include those on the perfect crystal, and the semilocal search for the defect's structures."]}}